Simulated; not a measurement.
{"formula": "La2Ti2O7", "space_group": "P2_1", "property": "an insulator's quasiparticle gap, with spin–orbit coupling", "method": {"name": "G₀W₀ with spin–orbit coupling, starting from the crystal as relaxed in r²SCAN", "program": "dft", "run_in": "G₀W₀ with spin–orbit coupling", "as_run": ["G₀W₀ from r²SCAN, by the DFT code, on the structure that r²SCAN relaxed in the DFT code, with the screening's full dependence on frequency and without phonons. Each band edge is then moved as spin–orbit coupling moves it in r²SCAN. G₀W₀'s gap includes the effect of the self-energy's off-diagonal terms."], "by_quantity": ["band gap, least direct gap: G₀W₀ from r²SCAN, plus r²SCAN's shift by spin–orbit coupling"], "in_general": "One step of many-body perturbation theory corrects the band edges, usually r²SCAN's. With elements beyond Ni, each then moves as spin–orbit coupling moves it in r²SCAN. Excitons and phonons are left out. On 23 heavy-atom crystals it missed measured gaps by 0.2 eV on average and 0.9 at worst, mostly too wide. Beyond those, CsF's was 0.8 too narrow. Those tests extrapolated the basis, where this calculation takes the DFT code's correction for it, and their errors needn't hold where compact d or f levels form a band edge. None of these tests had the self-energy's off-diagonal terms. The DFT code calculates the quasiparticle levels, and r²SCAN's with and without the coupling. Our own scripts extrapolate the first in k-points, apply the DFT code's correction for the incomplete basis and the effect of its off-diagonal terms, interpolate them onto the crystal's denser bands, and add the coupling's effect.", "caveats": ["No parameter was fitted to measurement, but r²SCAN is G₀W₀'s usual start here because it came nearest to measured gaps in tests, which may have included this crystal."]}, "caution": "Some of these results are doubtful; see the notes after them.", "structure": {"cell": {"a": 7.784, "b": 5.564, "c": 13.078, "beta": 98.57}, "sites": [["La", "2a", 0.1474, 0, 0.0819], ["La", "2a", 0.2267, 0.5906, 0.4026], ["La", "2a", 0.2792, 0.0963, 0.6148], ["La", "2a", 0.3505, 0.5429, 0.8894], ["Ti", "2a", 0.0318, 0.5845, 0.6193], ["Ti", "2a", 0.0775, 0.0533, 0.8225], ["Ti", "2a", 0.4168, 0.5491, 0.1741], ["Ti", "2a", 0.4726, 0.0858, 0.379], ["O", "2a", 0.0334, 0.3308, 0.5178], ["O", "2a", 0.0297, 0.8959, 0.686], ["O", "2a", 0.0864, 0.7929, 0.9076], ["O", "2a", 0.1033, 0.3861, 0.7266], ["O", "2a", 0.1216, 0.2734, 0.9303], ["O", "2a", 0.1741, 0.6319, 0.1952], ["O", "2a", 0.2233, 0.0508, 0.3924], ["O", "2a", 0.2733, 0.6612, 0.5932], ["O", "2a", 0.3274, 0.0217, 0.8084], ["O", "2a", 0.3834, 0.2782, 0.1028], ["O", "2a", 0.4033, 0.7633, 0.0611], ["O", "2a", 0.4381, 0.4001, 0.3154], ["O", "2a", 0.476, 0.3302, 0.5197], ["O", "2a", 0.4897, 0.8919, 0.2704]], "relaxed_in": "r²SCAN", "starting_structure": "a measured one from the Crystallography Open Database"}, "values": {"band_gap_by_G₀W₀_plus_r²SCAN's_shift_by_spin–orbit_coupling_in_eV": 4.62, "least_direct_gap_by_G₀W₀_plus_r²SCAN's_shift_by_spin–orbit_coupling_in_eV": 4.62, "excess_of_the_least_direct_gap_over_the_band_gap_by_G₀W₀_plus_r²SCAN's_shift_by_spin–orbit_coupling_in_eV": 0}, "notes_on_the_results": {"notes": ["G₀W₀ from r²SCAN, by the DFT code, on the structure that r²SCAN relaxed in the DFT code, with the screening's full dependence on frequency and without phonons. Each band edge is then moved as spin–orbit coupling moves it in r²SCAN. G₀W₀'s gap includes the effect of the self-energy's off-diagonal terms.", "Band gap in G₀W₀, with spin–orbit coupling: 4.62 eV, direct, at Γ. Other k-points, in another valley or along a flat band, lie so near an edge in energy that whether the gap is direct is too close to tell. Without the coupling the band gap is 4.61 eV. The steps and the error that follow are of that gap.", "In r²SCAN, G₀W₀'s two edge states lie 3.31 eV apart. With bare exact exchange in place of r²SCAN's exchange and correlation they would lie 15.4 eV apart, so screening and the bands' mixing together take back 10.8 eV. The quasiparticles' weights Z are 0.75 at the top and 0.75 at the bottom.", "Convergence: 12 k-points, with the screening and the empty bands cut off at 100 eV, give an unconverged 4.68 eV between the two states that form the edges once the basis is corrected, but before the bands mix. Extrapolating the mesh, from 4 and 12 points, changes that by −0.01 eV. The DFT code's own correction for the incomplete basis, taken from two further runs on that finer mesh, one without it and one with it and with the program's own choice of bands and screening cutoff, changes it by −0.04 eV. The self-energy's off-diagonal terms, which let the bands mix, are from one more run on that mesh, with more bands, and change the gap by −0.03 eV. An edge lies between the mesh's points, where the correction is interpolated. The numerical error is about ±0.26 eV, mostly from the basis. That error's share from the basis isn't measured for this crystal, but is taken as 40% of the correction, and at least 0.25 eV. That of the mixing is taken as 1% of the gap.", "r²SCAN can mix the empty f levels of La with the d levels, which the off-diagonal terms can undo. The weights Z, the gaps between the same states and any remark on the bands' order are for the states before they mix. The compact d and f levels of La and Ti converge very slowly with the basis in GW, so where they form a band edge, the gap rests on the DFT code's correction for that basis, and may be off by a few tenths of an eV. But its accuracy isn't established for Ti, where the error may be larger.", "The self-energy's off-diagonal terms, which G₀W₀ usually leaves out, are included here. They change its band gap by −0.03 eV, and that figure may be off by an amount that isn't measured for this crystal."], "on_the_method": {"caveats": ["r²SCAN can mix the empty f levels of La with the d levels, which the off-diagonal terms can undo. The weights Z, the gaps between the same states and any remark on the bands' order are for the states before they mix. The compact d and f levels of La and Ti converge very slowly with the basis in GW, so where they form a band edge, the gap rests on the DFT code's correction for that basis, and may be off by a few tenths of an eV. But its accuracy isn't established for Ti, where the error may be larger.", "The self-energy's off-diagonal terms, which G₀W₀ usually leaves out, are included here. They change its band gap by −0.03 eV, and that figure may be off by an amount that isn't measured for this crystal.", "An edge lies between the mesh's points, where the correction is interpolated. The numerical error is about ±0.26 eV, mostly from the basis. That error's share from the basis isn't measured for this crystal, but is taken as 40% of the correction, and at least 0.25 eV. That of the mixing is taken as 1% of the gap."], "uncertainty_of_the_calculation": {"band gap": "0.26 eV"}}}, "run_times": {"this_calculation": ["G₀W₀@r²SCAN quasiparticle energies with their ground state (44 atoms, 4 k-points, 1,448 bands, 100 eV screening cutoff): 2.3 min on 16 vCPUs (Intel Xeon).", "G₀W₀@r²SCAN quasiparticle energies with their ground state (44 atoms, 12 k-points, 1,448 bands, 100 eV screening cutoff): 3.4 min on 60 vCPUs (AMD EPYC).", "G₀W₀@r²SCAN quasiparticle energies without the basis correction, with their ground state (44 atoms, 12 k-points, 1,448 bands, 100 eV screening cutoff): 3.6 min on 16 vCPUs (Intel Xeon).", "G₀W₀@r²SCAN quasiparticle energies with the basis correction, with their ground state (44 atoms, 12 k-points, 1,056 bands, 101 eV screening cutoff): 5.2 min on 16 vCPUs (Intel Xeon).", "G₀W₀@r²SCAN quasiparticle energies with the basis correction and off-diagonal terms, with their ground state (44 atoms, 12 k-points, 1,299 bands, 101 eV screening cutoff): 91 min on 16 vCPUs (Intel Xeon).", "r²SCAN single point with band energies, 2 runs (44 atoms, 18 k-points): 14 s (bands at 2 k-points) and 38 s (bands at 4 k-points) on 16 vCPUs (Intel Xeon).", "r²SCAN+SOC single point with band energies (44 atoms, 18 k-points, with a search for the band edges over many further k-points): 2.4 min on 16 vCPUs (AMD EPYC).", "Together these used 32 vCPU-hours."]}}